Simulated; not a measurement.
{"property": "formation energy and charge levels of a defect in a 2D semiconductor or insulator", "host": "monolayer MoTe₂ (2H)", "formula": "MoTe2", "defect": "Ni on a site of Mo beside O on a site of Te", "symbol": "Ni_Mo–O_Te", "series": ["Atoms on a site of Mo, beside O on a site of Te, in monolayer MoTe₂, with what is put in changing", "Monolayers with Ni on the site of a cation beside O on the site of an anion, with the host changing"], "method": "Plane-wave PAW DFT in our DFT code, on a free-standing monolayer that repeats only in its plane, with no symmetry and no vibrations. r²SCAN+rVV10 made 102 rough relaxations in a cell of 36 sites at one k-point, from different sites, remade bonds, random moves and net spins, and from the lowest neutral shapes among 120 relaxations in a learned potential. The search had no starts from the learned potential PET-MAD. In 3,051 other cases its starts gave a neutral form over 0.1 eV (4% of a typical gap) below the other first starts' in 1.0%, and such a form of another defect in 2.4%. That test covered only neutral states. r²SCAN+rVV10 relaxed the lowest few at each charge in the main cell of 108 sites at Γ, and HSE06, which has no dispersion here, relaxed the lowest few of those, and each charge's shape at the next. r²SCAN+rVV10 also tried HSE06's lowest. rev-vdW-DF2 relaxed only r²SCAN+rVV10's lowest, or failing that HSE06's. Each of these three functionals has its own lattice, which is held. Forces were brought under 0.025 eV/Å. The charges from −2 to +2 were tried. The screened hybrid is a single point on HSE06's structure. It is r²SCAN with a share of exact exchange that follows the sheet's calculated screening, from 5% at short range to 100% at long range. Spin–orbit coupling is only in the values that name it, which are single points with any moment along the normal. Each listed charge's lowest state in the main cell was tested by our DFT code's search for lower electronic states. A charged cell is corrected to a lone defect by our own form of the dielectric-slab correction (after Komsa and others, Phys. Rev. X 4, 031044), with r²SCAN+rVV10's static polarisabilities and the far atoms' potentials.", "lab_check_and_known_error": "This kind missed its lab check for levels, sites and ionisation energies, and passed it for the type of doping. The levels were measured by tunnelling in Mo and W dichalcogenides on substrates, while these sheets are free, and are themselves uncertain by 0.1 to 0.35 eV. With spin–orbit shifts added, HSE06's one-electron levels missed 21 measured depths by 0.30 eV on average (14% of the gap, against a mark of 10%), mostly by being shallower, and ordered 87% of clearly different pairs rightly. Its charge transition levels missed 12 by 0.29 eV (15%), the screened hybrid's by 0.27 (14%), and both ordered only 55% rightly. HSE06 had the measured type of doping in 24 of 26 cases, and the site, shape or spin in 10 of 14, some of them measured on thicker crystals, and two hosts' ionisation energies missed by 3% on average. Before doubtful measurements were set aside those were 25 of 29, 10 of 15 and, for three hosts, 6%. No formation energy was checked against a measurement. In r²SCAN+rVV10, and mostly in Mo and W dichalcogenides, a cell about twice as large moved formation energies and levels by 0.02 eV on average (under 1% of the mean energy or gap), though a shallow carrier's can move by 0.2. In that functional VASP repeated 49 formation energies to 0.02 eV on average (0.7% of their mean size), and 99 levels to under 0.01 eV (0.3% of the gap). In 59 cases from across this kind, a search with three times the starts found an HSE06 state that was over 0.1 eV lower (4% of a typical gap) at 10 of 195 charges, by up to 0.85 eV, though at none in a Mo or W dichalcogenide.", "definitions": "A defect counts as named while its guests stay near their sites and no other atom leaves its own by most of a bond. Other defects of the same atoms, such as swaps, weren't searched in full. Charge transition levels are thermodynamic, between the lowest shapes and spins found at each charge, and include the weakly screened energy of charging a sheet in vacuum. Of the band gaps, only the screened hybrid's and G₀W₀'s have that energy too, so a level just beyond another method's edge (a negative depth) can be inside a free sheet's gap. The screened hybrid's depths can be a few tenths of an eV too large, as its gap is mostly wider than G₀W₀'s and lacks spin–orbit coupling. A substrate or a dielectric would narrow the gap, and make donors and acceptors shallower. A carrier spreads over the cell if its mean weight on the outer half of the atoms is over 60% of that on all. A charge that is only such a carrier isn't counted, and a method that doesn't hold a charge has no value for its levels. A defect that is positive at mid-gap acts as a donor, and one that is negative as an acceptor, while a neutral one may still be a deep trap. There two charges are given where a level lies within 0.1 eV, and a neutral defect's spread carrier counts as given up. The screening length is 2π times the in-plane polarisability. One-electron levels are Kohn–Sham eigenvalues above that method's valence band, aligned by the far atoms with no charge correction. They're among the ten bands on either side of the last filled one, less those that spread over the cell. Without spin or spin–orbit coupling each holds two electrons. HSE06's solid reservoirs have r²SCAN+rVV10's cells, which are scaled to its own minimum unless they hold layers, chains or molecules. In a limit that is rich in one of the host's elements, the monolayer sets the other's, and no further compound is considered. A method in which the monolayer is unstable against its elements has no such limits. Heights count from the bent sheet, and nearest atoms are in Å from the defect's middle, with z along the normal. Moments are Hirshfeld's. A small v is a vacancy.", "notes": ["The functionals differ over magnetic metals, and HSE06 suits them least, so formation energies from metallic Ni are less sure, though the levels don't rest on that. In HSE06, r²SCAN+rVV10 and rev-vdW-DF2 that metal has 0.9, 0.7 and 0.6 μB, and a cohesion of 3.4, 4.8 and 4.9 eV an atom.", "Ni_Mo–O_Te(0) has another spin within 0.05 eV in HSE06, so its spin is undecided.", "Ni_Mo–O_Te(-1) has opposed moments in HSE06, which favours them, so it may be a broken-symmetry stand-in for the true spin state. Its largest moment is 0.8 μB there, and 0.7 in r²SCAN+rVV10.", "Ni_Mo–O_Te(-2) is counted, in r²SCAN+rVV10 and the runs that start from it, with a net spin of 0 μB.", "Ni_Mo–O_Te(-2) has another spin within 0.05 eV in HSE06, so its spin is undecided.", "Ni_Mo–O_Te(-2) has opposed moments in HSE06, which favours them, so it may be a broken-symmetry stand-in for the true spin state. Its largest moment is 0.8 μB there, and 0.7 in r²SCAN+rVV10.", "In HSE06 the level to the charge +2 lies well inside the valence band, and isn't listed.", "In the screened hybrid the charge -2 isn't listed as stable, since it's the lowest only at Fermi levels where the perfect sheet itself traps carriers, or within 0.05 eV of those.", "In HSE06 the charge -2 is stable over less than 0.15 eV, which is within the method's error."], "host_values": {"lattice_constants_Å": {"HSE06": [3.512], "r²SCAN+rVV10": [3.54], "rev-vdW-DF2": [3.538]}, "bonds_in_HSE06_Å": {"Mo–Te": [2.7]}, "band_gap_eV": {"HSE06": 1.57, "screened hybrid": 1.9, "r²SCAN+rVV10": 1.17, "rev-vdW-DF2": 1.11, "r²SCAN+rVV10 with spin–orbit coupling": 1.04, "G₀W₀ from r²SCAN, on HSE06's structure": 1.67}, "valence_band_from_the_vacuum_eV": {"HSE06": -5.22, "screened hybrid": -5.4, "r²SCAN+rVV10": -5.08, "rev-vdW-DF2": -5.08, "r²SCAN+rVV10 with spin–orbit coupling": -4.95}, "static_screening_length_in_r²SCAN+rVV10_Å": 67.6, "carriers_trapped_by_the_perfect_sheet": {"about": "In the same cells and methods, the sheet with no defect was searched for a pair of holes or of electrons that traps itself, from joined atoms and broken bonds, and in HSE06 for a single carrier, from a few distortions. A positive depth means that they are lower trapped than in the band, and a negative one that the state is metastable. No barrier to trapping was calculated, and none of this was checked against a measurement.", "states": [{"carriers": "an electron", "structure_in_HSE06": "No bond is made or broken. The largest moment is 0.78 μB, on Mo.", "transition": "(0/-1)", "below_the_conduction_band_eV": {"HSE06": -0.06, "screened hybrid": 0.02}}, {"carriers": "two electrons", "structure_in_HSE06": "No bond is made or broken. The largest moment is 0.80 μB, on Mo.", "transition": "(0/-2)", "below_the_conduction_band_eV": {"HSE06": -0.33, "screened hybrid": -0.24}}]}, "formation_energy_eV_per_formula_unit": {"HSE06": -1.0, "r²SCAN+rVV10": -0.66, "rev-vdW-DF2": -0.53}}, "formation_energy_when_neutral_eV": {"from fcc Ni, O₂ gas, bcc Mo and solid Te (P3_121)": {"HSE06": 0.97, "r²SCAN+rVV10": 0.43, "rev-vdW-DF2": 0.32}, "on the two limits": "They are lower bounds, since a guest's own compounds with the host's elements may form first, which can raise them by several eV.", "Mo-rich, with Ni from fcc Ni and O from O₂ gas": {"HSE06": 0.47, "r²SCAN+rVV10": 0.1, "rev-vdW-DF2": 0.06}, "Te-rich, with Ni from fcc Ni and O from O₂ gas": {"HSE06": -0.03, "r²SCAN+rVV10": -0.23, "rev-vdW-DF2": -0.21}}, "energy_to_part_it_into_its_two_neutral_defects_eV": {"HSE06": -0.07, "r²SCAN+rVV10": -0.01, "rev-vdW-DF2": -0.1}, "charge_with_the_Fermi_level_at_mid_gap": {"HSE06": "0 or -1", "screened hybrid": "0", "r²SCAN+rVV10": "0", "rev-vdW-DF2": "0"}, "charges_stable_within_the_gap": {"HSE06": [1, 0, -1, -2], "screened hybrid": [1, 0, -1]}, "charge_transition_levels": [{"transition": "(+1/0)", "from_the_vacuum_eV": {"HSE06": -5.05, "screened hybrid": -5.0, "r²SCAN+rVV10": -5.04, "rev-vdW-DF2": -4.98, "r²SCAN+rVV10 with spin–orbit coupling": -5.02}, "above_the_valence_band_eV": {"HSE06": 0.16, "screened hybrid": 0.4, "r²SCAN+rVV10": 0.03, "rev-vdW-DF2": 0.1, "r²SCAN+rVV10 with spin–orbit coupling": -0.07}, "below_the_conduction_band_eV": {"HSE06": 1.41, "screened hybrid": 1.51, "r²SCAN+rVV10": 1.14, "rev-vdW-DF2": 1.0, "r²SCAN+rVV10 with spin–orbit coupling": 1.11}}, {"transition": "(0/-1)", "from_the_vacuum_eV": {"HSE06": -4.39, "screened hybrid": -4.3, "r²SCAN+rVV10": -4.33, "rev-vdW-DF2": -4.37, "r²SCAN+rVV10 with spin–orbit coupling": -4.3}, "above_the_valence_band_eV": {"HSE06": 0.82, "screened hybrid": 1.1, "r²SCAN+rVV10": 0.75, "rev-vdW-DF2": 0.71, "r²SCAN+rVV10 with spin–orbit coupling": 0.64}, "below_the_conduction_band_eV": {"HSE06": 0.75, "screened hybrid": 0.81, "r²SCAN+rVV10": 0.42, "rev-vdW-DF2": 0.4, "r²SCAN+rVV10 with spin–orbit coupling": 0.4}}, {"transition": "(-1/-2)", "from_the_vacuum_eV": {"HSE06": -3.65, "screened hybrid": -3.55, "r²SCAN+rVV10": -3.61, "rev-vdW-DF2": -3.67, "r²SCAN+rVV10 with spin–orbit coupling": -3.6}, "above_the_valence_band_eV": {"HSE06": 1.57, "screened hybrid": 1.85, "r²SCAN+rVV10": 1.47, "rev-vdW-DF2": 1.41, "r²SCAN+rVV10 with spin–orbit coupling": 1.35}, "below_the_conduction_band_eV": {"HSE06": 0.0, "screened hybrid": 0.06, "r²SCAN+rVV10": -0.29, "rev-vdW-DF2": -0.3, "r²SCAN+rVV10 with spin–orbit coupling": -0.31}, "notes_on_the_results": {"caution": ["In HSE06 and the screened hybrid the perfect sheet's own level for trapped electrons is deeper than this one or within 0.2 eV of it, so in this step the defect holds them little better, if at all. At the charge -2, r²SCAN+rVV10 has another shape or spin than HSE06, and rev-vdW-DF2 starts from that."]}}], "agreement_of_the_methods": "HSE06, r²SCAN+rVV10 and rev-vdW-DF2 agree on the sign of the formation energy from the elements, and span 0.65 eV, or 67% of the largest. HSE06, screened hybrid, r²SCAN+rVV10 and rev-vdW-DF2 agree on its charge at mid-gap, though a level lies close to there. From the vacuum, the 4 functionals' (+1/0) levels span 0.07 eV, or 4% of HSE06's gap. From the vacuum, the 4 functionals' (0/-1) levels span 0.09 eV, or 6% of HSE06's gap. From the vacuum, the 4 functionals' (-1/-2) levels span 0.12 eV, or 8% of HSE06's gap.", "states": [{"charge": 1, "method": "HSE06", "net_spin_μB": 1, "structure": "One Ni lies 0.29 Å along the normal and 0.53 Å sideways from a site of Mo, with 5 Te at 2.47, 2.49, 2.54 (×2) and 2.72 Å and 2 Mo at 3.09 and 3.15 Å. One O lies 0.75 Å inwards and 0.43 Å sideways from a site of Te, with 2 Mo at 1.86 and 2.01 Å. The two sites are 2.71 Å apart. Of the host's atoms, these have drawn together: Mo–Mo from 3.51 to 3.10 Å. The Ni and the O are 3.29 Å apart.", "largest_moments_μB": ["Mo 0.66", "Mo 0.37", "Mo -0.15", "Mo 0.12", "Mo -0.10", "Mo 0.08", "Mo -0.06"], "Bader_charges_e": ["Ni +0.03", "O -1.04"], "one_electron_levels_in_the_gap_eV": {"HSE06": ["0.79: up, empty, 64% on Mo, 28% on Te, 5% on O", "0.95: up, empty, 45% on Mo, 40% on Te, 13% on Ni", "1.26: up, empty, 65% on Mo, 29% on Te, 6% on Ni", "1.55: up, empty, 53% on Mo, 36% on Te, 11% on Ni", "0.85: down, empty, 64% on Mo, 28% on Te", "0.95: down, empty, 60% on Mo, 33% on Te, 7% on Ni", "1.09: down, empty, 52% on Mo, 34% on Te, 12% on Ni", "1.49: down, empty, 59% on Mo, 31% on Te, 9% on Ni"], "r²SCAN+rVV10 with spin–orbit coupling": ["0.33: empty", "0.37: empty", "0.48: empty", "0.53: empty", "0.61: empty", "0.79: empty", "0.92: empty", "0.99: empty"]}, "charge_correction_eV": 0.63, "nearest_atoms": ["Ni -0.05 -1.49 -0.36", "O 0.05 1.49 1.02", "Mo -1.43 2.14 0.08", "Mo 1.67 2.11 0.01", "Te 1.64 -1.85 1.51", "Te -1.87 -2.08 -1.92", "Te 1.85 -2.01 -1.88", "Te -1.64 -1.93 1.57", "Te 0.08 0.80 -1.82", "Mo -1.74 -4.06 -0.12", "Mo 1.78 -4.04 -0.12", "Te 1.77 4.11 1.83", "Te -1.70 4.14 1.86", "Te -3.35 1.07 1.75", "Te 3.47 1.08 1.77", "Mo -3.54 -1.02 -0.05", "Mo 3.61 -0.92 -0.07", "Mo 0.02 5.12 0.02", "Te 0.03 -5.07 -1.90", "Te 0.03 -5.00 1.70"], "next_states_found": [{"higher_by_eV": {"HSE06": 0.06}, "net_spin_μB": 1, "structure": "One Ni lies 0.14 Å along the normal and 0.45 Å sideways from a site of Mo, with 1 O at 2.05 Å, 5 Te at 2.65 (×2), 2.68 and 2.77 (×2) Å and 2 Mo at 3.04 Å. One O lies 0.91 Å inwards and 0.22 Å sideways from a site of Te, with 2 Mo at 1.99 Å and 1 Ni at 2.05 Å. The two sites are 2.71 Å apart. Of the host's atoms, these have drawn together: Mo–Mo from 3.51 to 3.11 Å and Te–Te from 3.51 to 3.11 Å. The Ni and the O are 2.06 Å apart. Its moments are opposed (a broken-symmetry state), so this isn't a true gap between multiplets."}]}, {"charge": 0, "method": "HSE06", "net_spin_μB": 2, "structure": "One Ni lies 0.28 Å along the normal and 0.57 Å sideways from a site of Mo, with 5 Te at 2.48 (×2), 2.52 (×2) and 2.74 Å and 2 Mo at 3.08 and 3.11 Å. One O lies 0.76 Å inwards and 0.44 Å sideways from a site of Te, with 2 Mo at 1.90 and 1.96 Å. The two sites are 2.71 Å apart. Of the host's atoms, these have drawn together: Mo–Mo from 3.51 to 3.09 Å. The Ni and the O are 3.33 Å apart.", "largest_moments_μB": ["Mo 0.84", "Mo 0.64", "Mo 0.38", "Mo 0.34", "Ni 0.17", "Mo -0.14", "Mo -0.11"], "Bader_charges_e": ["Ni +0.05", "O -1.05"], "one_electron_levels_in_the_gap_eV": {"HSE06": ["0.05: up, filled, 71% on Mo, 25% on Te", "0.10: up, filled, 65% on Mo, 30% on Te", "0.96: up, empty, 52% on Mo, 34% on Te, 9% on Ni, 5% on O", "1.12: up, empty, 67% on Mo, 29% on Te", "1.06: down, empty, 64% on Mo, 30% on Te, 5% on Ni", "1.22: down, empty, 46% on Mo, 37% on Te, 15% on Ni", "1.33: down, empty, 67% on Mo, 28% on Te"], "r²SCAN+rVV10 with spin–orbit coupling": ["0.02: filled", "0.10: filled", "0.59 (×2): empty", "0.72 (×2): empty", "0.78: empty"]}, "nearest_atoms": ["Ni -0.02 -1.52 -0.36", "O 0.02 1.52 1.00", "Mo 1.51 2.20 0.04", "Mo -1.57 2.13 0.03", "Te 1.65 -1.85 1.50", "Te -1.65 -1.88 1.53", "Te -1.88 -2.03 -1.92", "Te 1.89 -2.00 -1.88", "Te 0.00 0.80 -1.82", "Mo -1.78 -4.03 -0.13", "Mo 1.80 -4.03 -0.12", "Te -1.72 4.13 1.83", "Te 1.74 4.16 1.86", "Te 3.40 1.10 1.72", "Te -3.41 1.08 1.75", "Mo -3.59 -0.95 -0.07", "Mo 3.68 -1.00 -0.06", "Mo 0.03 5.15 0.02", "Te 0.02 -5.04 -1.90", "Te 0.01 -4.97 1.69", "Te -1.73 4.11 -1.77"], "next_states_found": [{"higher_by_eV": {"HSE06": 0.02}, "net_spin_μB": 0, "structure": "One Ni lies 0.28 Å along the normal and 0.58 Å sideways from a site of Mo, with 5 Te at 2.48 (×2), 2.52 (×2) and 2.73 Å and 2 Mo at 3.07 and 3.11 Å. One O lies 0.76 Å inwards and 0.43 Å sideways from a site of Te, with 2 Mo at 1.89 and 1.98 Å. The two sites are 2.71 Å apart. Of the host's atoms, these have drawn together: Mo–Mo from 3.51 to 3.09 Å. The Ni and the O are 3.33 Å apart. Its moments are opposed (a broken-symmetry state), so this isn't a true gap between multiplets."}, {"higher_by_eV": {"HSE06": 0.05}, "net_spin_μB": 2, "structure": "One Ni lies 0.14 Å along the normal and 0.51 Å sideways from a site of Mo, with 1 O at 2.02 Å, 5 Te at 2.65 (×2), 2.67 and 2.78 (×2) Å and 2 Mo at 3.00 Å. One O lies 0.92 Å inwards and 0.24 Å sideways from a site of Te, with 2 Mo at 1.99 Å and 1 Ni at 2.02 Å. The two sites are 2.70 Å apart. Of the host's atoms, these have drawn together: Mo–Mo from 3.51 to 3.11 Å, Te–Te from 3.51 to 3.04 Å and Te–Te from 3.51 to 3.13 Å. The Ni and the O are 2.02 Å apart."}]}, {"charge": -1, "method": "HSE06", "net_spin_μB": 1, "structure": "One Ni lies 0.28 Å along the normal and 0.63 Å sideways from a site of Mo, with 5 Te at 2.49 (×2), 2.51 (×2) and 2.73 Å and 2 Mo at 3.07 Å. One O lies 0.77 Å inwards and 0.45 Å sideways from a site of Te, with 2 Mo at 1.92 Å. The two sites are 2.71 Å apart. Of the host's atoms, these have drawn together: Mo–Mo from 3.51 to 3.09 Å. The Ni and the O are 3.39 Å apart.", "largest_moments_μB": ["Mo 0.83", "Mo 0.83", "Mo -0.50", "Mo -0.49", "Mo 0.21", "Ni 0.09", "Mo -0.08"], "Bader_charges_e": ["Ni +0.04", "O -1.05"], "one_electron_levels_in_the_gap_eV": {"HSE06": ["0.00: up, filled, 63% on Mo, 32% on Te", "0.08: up, filled, 65% on Mo, 30% on Te", "0.27: up, filled, 62% on Mo, 33% on Te", "1.23: up, empty, 44% on Mo, 40% on Te, 14% on Ni", "0.17: down, filled, 71% on Mo, 26% on Te", "1.07: down, empty, 54% on Mo, 29% on Te, 8% on Ni, 8% on O", "1.39: down, empty, 56% on Mo, 35% on Te, 7% on Ni"], "r²SCAN+rVV10 with spin–orbit coupling": ["0.14: filled", "0.19: filled", "0.24: filled", "0.66: empty", "0.78: empty", "0.90: empty"]}, "charge_correction_eV": 0.65, "nearest_atoms": ["Ni 0.00 -1.55 -0.36", "O 0.00 1.55 1.01", "Mo 1.54 2.19 0.05", "Mo -1.55 2.19 0.05", "Te 1.67 -1.84 1.49", "Te -1.67 -1.84 1.49", "Te 0.00 0.79 -1.78", "Te 1.91 -1.99 -1.90", "Te -1.91 -1.99 -1.90", "Mo -1.83 -4.01 -0.13", "Mo 1.82 -4.01 -0.13", "Te -1.74 4.19 1.86", "Te 1.74 4.19 1.86", "Te 3.41 1.11 1.74", "Te -3.41 1.11 1.74", "Mo 3.69 -0.96 -0.07", "Mo -3.69 -0.96 -0.07", "Te 0.00 -5.00 -1.88", "Mo 0.00 5.20 0.03", "Te 0.00 -4.92 1.66", "Te 1.73 4.14 -1.77", "Te -1.73 4.15 -1.77"], "next_states_found": [{"higher_by_eV": {"HSE06": 0.12}, "net_spin_μB": 3, "structure": "One Ni lies 0.28 Å along the normal and 0.58 Å sideways from a site of Mo, with 5 Te at 2.47, 2.49, 2.52 (×2) and 2.74 Å and 2 Mo at 3.07 and 3.15 Å. One O lies 0.73 Å inwards and 0.48 Å sideways from a site of Te, with 2 Mo at 1.94 Å. The two sites are 2.71 Å apart. Of the host's atoms, these have drawn together: Mo–Mo from 3.51 to 3.04 Å. The Ni and the O are 3.38 Å apart."}, {"higher_by_eV": {"HSE06": 0.14}, "net_spin_μB": 3, "structure": "One Ni lies 0.94 Å sideways from a site of Mo, with 4 Te at 2.46 Å and 2 Mo at 2.90 Å. From it, that site's other neighbours are 1 Te at 3.94 Å. One O lies 0.96 Å inwards and 0.36 Å sideways from a site of Te, with 2 Mo at 1.88 and 1.97 Å. The two sites are 2.71 Å apart. Of the host's atoms, these have drawn together: Mo–Mo from 3.51 to 3.05 Å. The Ni and the O are 3.41 Å apart."}]}, {"charge": -2, "method": "HSE06", "net_spin_μB": 2, "structure": "One Ni lies 1.01 Å sideways from a site of Mo, with 4 Te at 2.45 Å and 2 Mo at 2.87 Å. From it, that site's other neighbours are 1 Te at 4.01 Å. One O lies 1.00 Å inwards and 0.34 Å sideways from a site of Te, with 2 Mo at 1.92 Å. The two sites are 2.71 Å apart. Of the host's atoms, these have drawn together: Mo–Mo from 3.51 to 3.04 Å. The Ni and the O are 3.45 Å apart.", "largest_moments_μB": ["Mo 0.84", "Mo 0.84", "Mo 0.55", "Mo 0.55", "Mo -0.50", "Mo -0.48", "Ni 0.22"], "Bader_charges_e": ["Ni +0.04", "O -1.03"], "one_electron_levels_in_the_gap_eV": {"HSE06": ["0.02: up, filled, 55% on Mo, 42% on Te", "0.15: up, filled, 60% on Mo, 36% on Te", "0.23: up, filled, 68% on Mo, 28% on Te", "0.41: up, filled, 46% on Mo, 42% on Te, 10% on Ni", "0.25 (×2): down, filled, 50% on Mo, 46% on Te", "1.28: down, empty, 56% on Mo, 30% on Te, 12% on Ni", "1.45: down, empty, 66% on Mo, 24% on Te, 8% on O"], "r²SCAN+rVV10 with spin–orbit coupling": ["0.02: filled", "0.07: filled", "0.21: filled", "0.28: filled", "0.34 (×2): filled", "0.79: empty", "0.93: empty"]}, "charge_correction_eV": 2.63, "nearest_atoms": ["Ni 0.00 -1.69 -0.01", "O 0.00 1.69 0.70", "Mo 1.52 2.49 -0.15", "Mo -1.52 2.48 -0.15", "Te 1.75 -1.69 1.71", "Te -1.75 -1.69 1.71", "Te 1.75 -1.71 -1.72", "Te -1.75 -1.71 -1.72", "Mo -1.93 -3.82 0.00", "Mo 1.93 -3.82 0.00", "Te 0.00 1.61 -2.29", "Te 3.31 1.40 1.67", "Te -3.31 1.39 1.67", "Te -1.71 4.41 1.72", "Te 1.71 4.41 1.72", "Te 0.00 -4.73 -1.72", "Te 0.00 -4.72 1.73", "Mo -3.64 -0.72 -0.02", "Mo 3.64 -0.72 -0.02", "Mo 0.00 5.48 -0.10"], "next_states_found": [{"higher_by_eV": {"HSE06": 0.02}, "net_spin_μB": 0, "structure": "One Ni lies 0.93 Å sideways from a site of Mo, with 4 Te at 2.46 Å and 2 Mo at 2.89 Å. From it, that site's other neighbours are 1 Te at 3.94 Å. One O lies 1.01 Å inwards and 0.34 Å sideways from a site of Te, with 2 Mo at 1.91 Å. The two sites are 2.71 Å apart. Of the host's atoms, these have drawn together: Mo–Mo from 3.51 to 3.05 Å. The Ni and the O are 3.37 Å apart. Its moments are opposed (a broken-symmetry state), so this isn't a true gap between multiplets."}, {"higher_by_eV": {"HSE06": 0.09}, "net_spin_μB": 4, "structure": "One Ni lies 0.98 Å sideways from a site of Mo, with 4 Te at 2.46 Å and 2 Mo at 2.89 Å. From it, that site's other neighbours are 1 Te at 3.98 Å. One O lies 0.97 Å inwards and 0.39 Å sideways from a site of Te, with 2 Mo at 1.92 Å. The two sites are 2.71 Å apart. Of the host's atoms, these have drawn together: Mo–Mo from 3.51 to 3.02 Å. The Ni and the O are 3.48 Å apart."}]}], "lowest_neutral_shapes_of_the_search": [{"method": "r²SCAN+rVV10, roughly, in the small cell", "above_the_lowest_eV": 0.0, "net_spin_μB": 0, "structure": "One Ni lies 0.28 Å along the normal and 0.57 Å sideways from a site of Mo, with 5 Te at 2.48, 2.51, 2.54 (×2) and 2.70 Å and 2 Mo at 3.07 and 3.23 Å. One O lies 0.75 Å inwards and 0.44 Å sideways from a site of Te, with 2 Mo at 1.93 and 1.96 Å. The two sites are 2.71 Å apart. Of the host's atoms, these have drawn together: Mo–Mo from 3.54 to 3.12 Å. The Ni and the O are 3.34 Å apart."}, {"method": "r²SCAN+rVV10, roughly, in the small cell", "above_the_lowest_eV": 0.37, "net_spin_μB": 0, "structure": "One Ni lies 0.41 Å along the normal and 0.75 Å sideways from a site of Mo, with 1 O at 2.01 Å, 4 Te at 2.49, 2.52, 2.54 and 2.65 Å and 3 Mo at 2.78, 3.16 and 3.22 Å. From it, that site's other neighbours are 1 Te at 3.82 Å. One O lies 1.04 Å inwards and 0.12 Å sideways from a site of Te, with 2 Mo at 1.98 and 2.04 Å and 1 Ni at 2.01 Å. The two sites are 2.72 Å apart. Of the host's atoms, these have drawn together: Mo–Mo from 3.54 to 3.15 Å. The Ni and the O are 2.02 Å apart."}, {"method": "r²SCAN+rVV10, roughly, in the small cell", "above_the_lowest_eV": 0.4, "net_spin_μB": 2, "structure": "One Ni lies 0.12 Å along the normal and 0.44 Å sideways from a site of Mo, with 1 O at 2.04 Å, 5 Te at 2.62, 2.64, 2.69, 2.73 and 2.77 Å and 2 Mo at 3.01 and 3.13 Å. One O lies 0.92 Å inwards and 0.18 Å sideways from a site of Te, with 2 Mo at 1.98 and 2.03 Å and 1 Ni at 2.04 Å. The two sites are 2.72 Å apart. Of the host's atoms, these have drawn together: Mo–Mo from 3.54 to 3.16 Å. The Ni and the O are 2.03 Å apart."}], "run_times": ["r²SCAN+rVV10 single point in our DFT code (36 atoms): 14 s on 4 vCPUs (AMD EPYC).", "r²SCAN+rVV10 rough relaxations of the search, up to eight in turn, in our DFT code, 20 runs (36 atoms): 84 to 1,551 s each on 4 vCPUs (AMD EPYC 9755).", "relaxations with a learned potential, and not DFT (36 atoms): 4 s on one shared H100.", "r²SCAN+rVV10 single point in our DFT code, 7 runs (108 atoms): 46 to 340 s each on 16 vCPUs (AMD EPYC, AMD EPYC 9755).", "r²SCAN+rVV10 relaxation in our DFT code, 24 runs (108 atoms): 217 to 1,438 s each on 16 vCPUs (AMD EPYC 9755, Intel Xeon 6975P-C, Intel Xeon Platinum 8488C).", "HSE06 single point in our DFT code (108 atoms): 408 s on 16 vCPUs (AMD EPYC).", "HSE06 relaxation in our DFT code, 24 runs (108 atoms): 20 to 88 s each on one H100.", "HSE06 search for a lower electronic state in our DFT code, 7 runs (108 atoms): 121 to 411 s each on one H100.", "r²SCAN+rVV10 search for a lower electronic state in our DFT code, in which at least one calculation stopped for want of memory (108 atoms): 430 s on 16 vCPUs (Intel Xeon 6975P-C).", "r²SCAN+rVV10 search for a lower electronic state in our DFT code (108 atoms): 38 s on one H100.", "screened hybrid single point in our DFT code (108 atoms): 43 s on one H200.", "screened hybrid single point with a search for a lower electronic state in our DFT code, 5 runs (108 atoms): 78 to 211 s each on one H100.", "rev-vdW-DF2 single point in our DFT code (108 atoms): 52 s on 16 vCPUs (AMD EPYC).", "rev-vdW-DF2 relaxation with a search for a lower electronic state in our DFT code, 5 runs (108 atoms): 230 to 1,075 s each on 16 vCPUs (AMD EPYC 9755).", "r²SCAN+rVV10 spin–orbit single point in our DFT code (108 atoms): 17 s on one H100.", "r²SCAN+rVV10 spin–orbit single point with a search for a lower electronic state in our DFT code, 5 runs (108 atoms): 29 to 89 s each on one H100.", "r²SCAN+rVV10 search for a lower electronic state in our DFT code, 4 runs (108 atoms): 1,316 to 2,731 s each on 16 vCPUs (AMD EPYC 9755, Intel Xeon 6975P-C)."]}